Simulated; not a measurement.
{"formula": "Sc2MgMn", "space_group": "P4/mmm", "property": "magnetic ground state among collinear orders", "method": {"name": "r²SCAN", "program": "dft", "known_error": "On metals of V to Ni other than oxides and halides in our tests, it told rightly whether a magnet has a net moment or is an antiferromagnet in 82 of 96, made strong magnets' net moments 14% too large on average, and gave moments to 13 of 22 that have no magnetic order. Its competing phases and elements may have used any of our builds. Put on one zero, their energies agreed within 0.13 meV per atom in nine of ten, but about one magnetic run in fifty ended in another state."}, "notes": ["The moments are spins alone, and a site's is that within a sphere whose radius is about 0.4 of its atom's shortest bond.", "Moments that are too large can reverse the polarisation's sign, as they do in iron.", "In our tests r²SCAN made most magnetic metals' net moments too large, a few by over half. A weak moment can be several times too large, and even a large one may not be real."], "caution": "Some of these results are doubtful; see the notes after them.", "structure": {"cell": {"a": 3.429, "c": 7.288}, "sites": [["Sc", "2g", 0, 0, 0.2766], ["Mg", "1c", 0.5, 0.5, 0], ["Mn", "1d", 0.5, 0.5, 0.5]], "relaxed_in": "r²SCAN", "starting_structure": "a calculated one from the Alexandria database"}, "values": {"magnetic_order": "ferromagnetic", "kind_of_order_is_decided_in_this_method": true, "net_moment_μB_per_formula_unit": 2.81, "magnetisation_T": 0.38, "site_moments_μB": {"Sc": -0.32, "Mg": -0.05, "Mn": 3.95}, "spin_polarisation_at_fermi_level_percent": -34, "list_of_orders": [{"order": "parallel spins", "energy_meV_per_magnetic_atom": 0}, {"order": "spins opposed in none of the Mn–Mn pairs at 3.43 Å, none at 4.85 Å and half at 7.29 Å", "energy_meV_per_magnetic_atom": 13.7}, {"order": "spins opposed in none of the Mn–Mn pairs at 3.43 Å, none at 4.85 Å and all at 7.29 Å", "energy_meV_per_magnetic_atom": 27}, {"order": "spins opposed in half of the Mn–Mn pairs at 3.43 Å, all at 4.85 Å and all at 7.29 Å", "energy_meV_per_magnetic_atom": 189}, {"order": "spins opposed in all of the Mn–Mn pairs at 3.43 Å, none at 4.85 Å and none at 7.29 Å", "energy_meV_per_magnetic_atom": 360}]}, "ground_state": {"method": "r²SCAN", "program": "dft", "energy_above_hull_meV_per_atom": 3}, "notes_on_the_results": {"notes": ["By their coarse meshes of k-points, the list's energies can be several meV off.", "The polarisation is averaged over about 0.1 eV, and is negative since it favours the minority spin.", "The opposed moments on Sc are too small to count in the order's name, and over 0.5 μB they would make it ferrimagnetic.", "This is the lowest state found from 13 collinear starts. The list's distances and energies, per Mn, are from rougher runs with fewer k-points, on the structure relaxed from parallel spins. With the two compared states relaxed and with the full k-points, the best other state of short period (spins opposed in none of the pairs at 3.43 Å, none at 4.85 Å and all at 7.29 Å) lies 30 meV per Mn higher. An order that turns over less often, as with two layers up and two down, or unevenly, as with one spin in four, lies closer to parallel spins, at +16.0 meV per Mn with the full k-points, but isn't counted as the best other state. The list leaves out further states, from +193 up."]}}